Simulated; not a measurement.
{"formula": "Ca3SbBr3", "space_group": "Pm-3m", "property": "band gap", "method": {"name": "HSE06, without phonons or spin–orbit coupling, but for the values that name the coupling", "program": "dft", "known_error": "In our tests on 150 semiconductors to which it gave 1 to 4 eV, HSE06 missed the measured gap by 0.3 eV on average, and was up to about 1 eV too narrow in ionic ones."}, "notes": ["The change that spin–orbit coupling makes to the gap is from HSE06 made self-consistent with it.", "In our tests on 16 gaps under 4 eV, HSE06 with the coupling was 0.2 eV narrower than measured on average, and it can be 1 eV narrower in an ionic crystal."], "values": {"band_gap_eV": 2.45, "gap_type": "direct", "valence_top_at": "Γ", "conduction_bottom_at": "Γ", "least_direct_gap_eV": 2.45, "band_gap_with_spin_orbit_eV": 2.27, "least_direct_gap_with_spin_orbit_eV": 2.27}, "structure": {"cell": {"a": 6.065}, "sites": [["Ca", "3c", 0, 0.5, 0.5], ["Sb", "1b", 0.5, 0.5, 0.5], ["Br", "3d", 0.5, 0, 0]], "relaxed_in": "r²SCAN+rVV10", "starting_structure": "a calculated one, made by putting other elements into a structure from the Materials Project or the Crystallography Open Database and relaxing it with the learned potential PET-OMat"}, "ground_state": {"method": "r²SCAN+rVV10", "program": "dft", "energy_above_hull_meV_per_atom": 0, "band_gap_eV": 1.94, "band_gap_with_spin_orbit_eV": 1.77, "magnetic_order": "none"}, "run_times": {"this_property": ["HSE06 single point with band energies (7 atoms, 54 k-points, bands at 1 k-point): 13 s on 16 vCPUs (Intel Xeon).", "HSE06 single point (7 atoms, 3×3×3 k-mesh): 4 s on 16 vCPUs (AMD EPYC).", "HSE06+SOC single point (7 atoms, 3×3×3 k-mesh): 37 s on 16 vCPUs (Intel Xeon).", "Together these used 14 vCPU-minutes."]}}